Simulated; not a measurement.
{"formula": "CrIr3", "space_group": "Pm-3m", "property": "lattice thermal conductivity", "of": {"temperature_K": 300}, "method": {"name": "the phonons' Boltzmann equation with three-phonon, four-phonon and isotope scattering but none by electrons or spins, and wave-like tunnelling between branches, on forces from r²SCAN", "program": "The DFT code, phono3py 4.13 and FourPhonon 1.3, with our own scripts for the force constants", "known_error": "In our test on six metals, against the lattice's part in published calculations that have the electrons' scattering, three came within 15% and three were about 2 to 4 times too high, and four carbides and nitrides that we checked for their high values were 4 to 9 times too high."}, "notes": ["The conductivity is a mean over directions, for the perfect lattice as it is at 0 K, whether or not that survives to this temperature.", "The force constants were fitted to the forces in 72 randomly displaced supercells, without the long-range forces of Born charges, which need a gap.", "The forces are those of its ferromagnetic order at 0 K. Heat that the spins carry is left out, and so is their scattering of phonons.", "In r²SCAN the crystal has no gap, or one of under 0.1 eV. Heat that electrons carry, which is most of a good metal's, is left out, and so is their scattering of phonons. In our test, InAs, InSb and black phosphorus, whose calculated gaps are under 0.1 eV, came within 13% of their measured conductivities. Cu, TiC and θ-TaN came within 15% of the lattice's part in published calculations that have that scattering, but W was 4 times as high. Al was about 2 to 3.5 times as high as published even without it.", "The strongest bonds set the cubic forces' share, which says little of a loosely held atom.", "The carriers' medians are weighted by the heat that each mode carries, and that of the free path needn't be the product of the other two. These medians follow whichever modes still carry the heat, so more scattering can raise them.", "Branches are counted from the lowest at each wavevector.", "The phonons' mesh has 3,375 wavevectors, and a listed mode's share of the heat is that of all its equivalent wavevectors together. The modes nearest Γ also stand for the longer waves that the mesh misses, so their shares, and those of the lowest frequencies, depend on the mesh.", "Tunnelling between branches is in the conductivity, and is left out of the shares of the heat and of the medians. Tunnelling isn't calculated again for any figure in grains, with one isotope or without four-phonon scattering.", "The grains' walls are taken to scatter every phonon.", "The heat capacity and the diffusivity too are the vibrations' alone.", "The supercells' electrons are smeared by 0.2 eV, which weakens any anomaly that comes from the Fermi surface.", "Wavevectors q are in the reciprocal axes of the conventional cell.", "The values leave out spin–orbit coupling.", "The remaining notes are on the crystal's structure and ground state.", "r²SCAN can give a metal moments that are too large, or that the real one lacks, and can choose the wrong order."], "values": {"conductivity_W_per_m_K": 13, "isotopically_pure_conductivity_W_per_m_K": 13, "conductivity_in_100_nm_grains_W_per_m_K": 9.4, "lattice_thermal_diffusivity_mm2_per_s": 4.6, "isochoric_heat_capacity_MJ_per_m3_K": 2.85, "heat_carriers": {"median_free_path_nm": 26, "median_speed_km_per_s": 2.2, "median_lifetime_ps": 14, "percent_of_heat_capacity_that_carries_half_the_heat": 5.1}, "frequency_below_which_heat_is_carried_cm-1": {"50%": 101, "90%": 166}, "percent_of_heat_by_frequency_cm-1": {"0 to 25": 4, "25 to 50": 14, "50 to 75": 12, "75 to 100": 20, "100 to 125": 15, "125 to 150": 15, "150 to 175": 14, "175 to 200": 1, "200 to 225": 4, "over 225": 2}, "percent_of_heat_by_branch": {"1": 19, "2": 20, "3": 26, "4": 7, "5": 4, "6": 4, "7 to 12": 19}, "modes_that_carry_the_most_heat": [{"branch": 3, "at": "q = (1/15, 0, 0)", "equivalent_wavevectors": 6, "frequency_cm-1": 31, "speed_km_per_s": 5.3, "lifetime_ps": 120, "percent_of_heat": 6.5}, {"branch": 3, "at": "q = (2/15, 1/15, 0)", "equivalent_wavevectors": 24, "frequency_cm-1": 70, "speed_km_per_s": 4.6, "lifetime_ps": 21, "percent_of_heat": 2.4}, {"branch": 1, "at": "q = (1/15, 1/15, 0)", "equivalent_wavevectors": 12, "frequency_cm-1": 24, "speed_km_per_s": 2.8, "lifetime_ps": 86, "percent_of_heat": 2.3}, {"branch": 3, "at": "q = (2/15, 1/15, 1/15)", "equivalent_wavevectors": 24, "frequency_cm-1": 79, "speed_km_per_s": 4.7, "lifetime_ps": 20, "percent_of_heat": 2.2}, {"branch": 3, "at": "q = (1/15, 1/15, 0)", "equivalent_wavevectors": 12, "frequency_cm-1": 48, "speed_km_per_s": 5.4, "lifetime_ps": 14, "percent_of_heat": 1.4}, {"branch": 3, "at": "q = (2/15, 0, 0)", "equivalent_wavevectors": 6, "frequency_cm-1": 61, "speed_km_per_s": 4.8, "lifetime_ps": 38, "percent_of_heat": 1.2}, {"branch": 3, "at": "q = (2/15, 2/15, 1/15)", "equivalent_wavevectors": 24, "frequency_cm-1": 93, "speed_km_per_s": 4.1, "lifetime_ps": 15, "percent_of_heat": 1.2}, {"branch": 3, "at": "q = (1/5, 2/15, 1/15)", "equivalent_wavevectors": 48, "frequency_cm-1": 108, "speed_km_per_s": 3.3, "lifetime_ps": 12, "percent_of_heat": 1.2}], "heat_capacity_weighted_anharmonic_linewidth_percent_of_frequency": 0.68, "cubic_forces_at_classical_thermal_displacements_percent_of_harmonic": 14, "four_phonon_percent_of_heat_carrying_phonons_scattering": 12, "tunnelling_percent_of_conductivity": 1}, "structure": {"cell": {"a": 3.806}, "sites": [["Cr", "1a", 0, 0, 0], ["Ir", "3c", 0, 0.5, 0.5]], "relaxed_in": "r²SCAN", "starting_structure": "a calculated one from the Materials Project"}, "ground_state": {"method": "r²SCAN", "program": "dft", "energy_above_hull_meV_per_atom": 0, "magnetic_order": "ferromagnetic"}, "notes_on_the_results": {"notes": ["The conductivity would be 19% higher without four-phonon scattering, and 4% lower in the relaxation-time approximation.", "Our own correction for the longest sound waves, which phono3py's mesh samples poorly, gives 6% of the conductivity.", "A separate calculation of its harmonic spectrum, by frozen waves, found no imaginary mode at its own wavevectors."]}, "run_times": {"this_property": ["Drawing of randomly displaced supercells: 1 s on 4 vCPUs (AMD EPYC).", "r²SCAN single point, 76 runs (spin-polarised): from 24 s (16 atoms, 75 k-points) to 5.1 min (32 atoms, 96 k-points) on 16 vCPUs, summing to 2.2 h.", "phono3py and FourPhonon, phonon Boltzmann transport with three-phonon scattering and randomly sampled four-phonon processes, after a fit of force constants to given forces (4 atoms, 3,375 three-phonon q-points): 76 s on 16 vCPUs (AMD EPYC).", "Together these used 35 vCPU-hours."]}}